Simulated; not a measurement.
{"formula": "PtSeS", "space_group": "P2_1/m", "property": "lattice thermal conductivity", "of": {"temperature_K": 300}, "method": {"name": "the phonons' Boltzmann equation with three-phonon, four-phonon and isotope scattering, and wave-like tunnelling between branches, on forces from r²SCAN+rVV10", "program": "The DFT code, phono3py 4.13 and FourPhonon 1.3, with our own scripts for the force constants", "known_error": "In our test of r²SCAN+rVV10 near 300 K on 14 crystals of layers or chains, and none of molecules, it was typically a factor of 1.4 from the measured value, and mostly too high."}, "notes": ["Se and S are ordered here on sites with like surroundings, over which a real sample may mix them at random. The conductivity is the ordered model's. Scattering by disorder is left out, so the disordered alloy's may be several times lower, above all where it mixes unlike masses.", "The conductivity is a mean over directions, for the perfect lattice as it is at 0 K, whether or not that survives to this temperature.", "The force constants were fitted to the forces in 244 randomly displaced supercells, with Born charges found by perturbation theory with r²SCAN.", "Across weak bonds the value is the least sure: in three layered crystals, other random supercells moved it by 11 to 24%, and the ratio of the best direction to the worst by up to 37%.", "The strongest bonds set the cubic forces' share, which says little of a loosely held atom.", "The carriers' medians are weighted by the heat that each mode carries, and that of the free path needn't be the product of the other two. These medians follow whichever modes still carry the heat, so more scattering can raise them.", "The carriers' speed along a direction is only its part that way, and the figures that name no direction are of the mean.", "Branches are counted from the lowest at each wavevector.", "The phonons' mesh has 2,057 wavevectors, and a listed mode's share of the heat is that of all its equivalent wavevectors together. The modes nearest Γ also stand for the longer waves that the mesh misses, so their shares, and those of the lowest frequencies, depend on the mesh.", "The grains' walls are taken to scatter every phonon. The values by axis within one grain include tunnelling.", "Wavevectors q are in the reciprocal axes of the conventional cell.", "The values leave out spin–orbit coupling."], "caution": "The crystal's structure or ground state is in some doubt; see the notes after the results.", "structure": {"cell": {"a": 5.269, "b": 3.635, "c": 6.298, "beta": 90.3}, "sites": [["Pt", "2e", 0.0029, 0.25, 0.243], ["Se", "2e", 0.2472, 0.25, 0.5858], ["S", "2e", 0.7664, 0.25, 0.9174]], "relaxed_in": "r²SCAN+rVV10", "starting_structure": "a calculated one from the Alexandria database"}, "values": {"conductivity_W_per_m_K": 49, "conductivity_by_axis_W_per_m_K": {"a": 2.9, "b": 78, "c": 67}, "isotopically_pure_conductivity_W_per_m_K": 52, "conductivity_in_100_nm_grains_W_per_m_K": 20, "conductivity_by_axis_within_one_100_nm_grain_W_per_m_K": {"a": 1.3, "b": 31, "c": 28}, "frequency_below_which_heat_is_carried_in_100_nm_grains_cm-1": {"50%": 84, "90%": 139}, "percent_of_heat_by_the_lowest_three_branches_in_100_nm_grains": 62, "lattice_thermal_diffusivity_mm2_per_s": 26, "isochoric_heat_capacity_MJ_per_m3_K": 1.88, "heat_carriers": {"median_free_path_nm": 130, "median_speed_km_per_s": 2.7, "median_lifetime_ps": 36, "percent_of_heat_capacity_that_carries_half_the_heat": 6.1}, "heat_carriers_along_the_best_direction": {"median_speed_km_per_s": 2.2, "median_lifetime_ps": 36, "percent_of_heat_capacity_that_carries_half_the_heat": 4.0}, "heat_carriers_along_the_worst_direction": {"median_speed_km_per_s": 0.64, "median_lifetime_ps": 48, "percent_of_heat_capacity_that_carries_half_the_heat": 1.1}, "frequency_below_which_heat_is_carried_cm-1": {"50%": 72, "90%": 125}, "percent_of_heat_by_frequency_cm-1": {"0 to 20": 3, "20 to 40": 14, "40 to 60": 20, "60 to 80": 20, "80 to 100": 19, "100 to 120": 10, "120 to 140": 7, "140 to 160": 4, "over 160": 2}, "percent_of_heat_by_branch": {"1": 18, "2": 23, "3": 29, "4": 14, "5": 9, "6": 5, "7 to 18": 1}, "modes_that_carry_the_most_heat": [{"branch": 3, "at": "q = (0, 1/17, 1/11)", "equivalent_wavevectors": 4, "frequency_cm-1": 34, "speed_km_per_s": 4.7, "lifetime_ps": 160, "percent_of_heat": 1.0}, {"branch": 3, "at": "q = (1/11, 1/17, 1/11)", "equivalent_wavevectors": 4, "frequency_cm-1": 34, "speed_km_per_s": 4.4, "lifetime_ps": 150, "percent_of_heat": 0.8}, {"branch": 3, "at": "q = (0, 0, 1/11)", "equivalent_wavevectors": 2, "frequency_cm-1": 23, "speed_km_per_s": 4.8, "lifetime_ps": 190, "percent_of_heat": 0.6}, {"branch": 3, "at": "q = (1/11, 0, −1/11)", "equivalent_wavevectors": 2, "frequency_cm-1": 23, "speed_km_per_s": 4.1, "lifetime_ps": 240, "percent_of_heat": 0.6}, {"branch": 3, "at": "q = (0, 1/17, 0)", "equivalent_wavevectors": 2, "frequency_cm-1": 25, "speed_km_per_s": 4.7, "lifetime_ps": 150, "percent_of_heat": 0.6}, {"branch": 3, "at": "q = (1/11, 0, 0)", "equivalent_wavevectors": 2, "frequency_cm-1": 10, "speed_km_per_s": 1.8, "lifetime_ps": 800, "percent_of_heat": 0.5}, {"branch": 3, "at": "q = (1/11, 1/17, 0)", "equivalent_wavevectors": 4, "frequency_cm-1": 28, "speed_km_per_s": 4.4, "lifetime_ps": 80, "percent_of_heat": 0.5}, {"branch": 3, "at": "q = (0, 1/17, 2/11)", "equivalent_wavevectors": 4, "frequency_cm-1": 52, "speed_km_per_s": 4.5, "lifetime_ps": 97, "percent_of_heat": 0.5}], "heat_capacity_weighted_anharmonic_linewidth_percent_of_frequency": 0.28, "cubic_forces_at_classical_thermal_displacements_percent_of_harmonic": 13, "four_phonon_percent_of_heat_carrying_phonons_scattering": 4, "tunnelling_percent_of_conductivity": 0}, "ground_state": {"method": "r²SCAN+rVV10", "program": "dft", "energy_above_hull_meV_per_atom": 8, "magnetic_order": "none"}, "notes_on_the_results": {"notes": ["The conductivity would be 7% higher without four-phonon scattering, and 28% lower in the relaxation-time approximation.", "Our own correction for the longest sound waves, which phono3py's mesh samples poorly, gives 3% of the conductivity.", "By the fitted force constants, the lowest optical mode at Γ is 101 cm⁻¹, with 74% of its kinetic energy on Pt and 20% on Se; and the lowest mode of the waves that double the cell, at q = (1/2, 0, 0), is 30 cm⁻¹, moving the atoms mostly along b, with 67% of its kinetic energy on Pt and 23% on Se. Under 40 cm⁻¹ the fit can be off by tens of cm⁻¹, and can hide a weak instability. A mode can be low because its atoms are heavy, so these shares needn't show which atom is held most loosely.", "A separate calculation of its harmonic spectrum, by frozen waves, found no imaginary mode at its own wavevectors.", "The remaining notes are on the crystal's structure and ground state.", "In r²SCAN+rVV10, a gap as narrow as this crystal's is often half the real one, or less."]}, "run_times": {"this_property": ["Drawing of randomly displaced supercells: 1 s on 4 vCPUs (Intel Xeon).", "r²SCAN+rVV10 single point, 248 runs: from 9 s (18 atoms, 48 k-points) to 80 s (30 atoms, 80 k-points) on 16 vCPUs, summing to 92 min.", "r²SCAN DFPT permittivity and Born charges with their ground state (6 atoms, 300 k-points, 2,160-point k-mesh for the density and further k-points of its own for the field's response): 4.7 min on 16 vCPUs (Intel Xeon).", "phono3py and FourPhonon, phonon Boltzmann transport with three-phonon scattering and randomly sampled four-phonon processes, after a fit of force constants to given forces (6 atoms, 2,057 three-phonon q-points): 4.2 min on 16 vCPUs (Intel Xeon).", "Together these used 27 vCPU-hours."]}}